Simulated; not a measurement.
{"formula": "RbZn2AsH2", "space_group": "Cmcm", "property": "Bader charges", "method": {"name": "r²SCAN, with Bader's analysis of the density", "program": "our DFT code", "known_error": "In our tests on over 100 crystals, our DFT code's and VASP's mean charges of an element differed by 0.01 e in the median, and by about 0.3 e at most, in perchlorates, where our DFT code's match a calculation with all the electrons."}, "notes": ["A Bader charge is not an oxidation state: in a salt it's usually smaller, and in an alloy it also counts how the atoms share the space.", "Our own script averages the atoms' charges, and gives any maximum of the density on a bond between two like atoms of a non-metal or metalloid to those atoms.", "The remaining notes are on the crystal's structure and ground state.", "The gap in r²SCAN is typically 20 to 30% too narrow, by our tests."], "values": {"mean_charges_e": {"Rb": 0.82, "Zn": 0.58, "As": -1.06, "H": -0.46}, "mean_basin_volumes_Å3": {"Rb": 30.7, "Zn": 14.8, "As": 39.5, "H": 12.2}}, "structure": {"cell": {"a": 7.665, "b": 12.932, "c": 5.012}, "sites": [["Rb", "4c", 0, 0.1819, 0.25], ["Zn", "8e", 0.3267, 0, 0], ["As", "4c", 0, 0.6352, 0.25], ["H", "8g", 0.1926, 0.9492, 0.25]], "relaxed_in": "r²SCAN", "starting_structure": "a calculated one from the Alexandria database"}, "ground_state": {"method": "r²SCAN", "program": "our DFT code", "energy_above_hull_meV_per_atom": 27, "magnetic_order": "none"}, "notes_on_the_results": {"notes": ["The remaining notes are on the crystal's structure and ground state.", "The crystal's relaxation began in space group P2_1/m with 12 atoms in the primitive cell, and ended within 0.03 Å of the higher symmetry of space group Cmcm."]}, "run_times": {"this_property": ["Our DFT code, r²SCAN single point with Bader charges (12 atoms, 150 k-points): 22 s on 4 vCPUs (Intel Xeon)."]}}